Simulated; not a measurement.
{"formula": "Rb2Zr(AsO4)2", "space_group": "P-3", "property": "electric field gradients and quadrupole couplings", "method": {"name": "r²SCAN", "program": "dft", "known_error": "In our tests on 74 crystals, 83 quadrupole couplings of various elements lay typically 10% from the measured ones, and within 25% four times in five, though small ones can be far off."}, "notes": ["The gradients are for atoms at rest. Vzz is the tensor's principal value of largest size. A coupling is the size of eQVzz/h, for the isotope's tabulated quadrupole moment Q (Stone, IAEA, INDC(NDS)-0833, 2021). A site's number counts its element's sites in the structure's order.", "The remaining notes are on the crystal's structure and ground state.", "The gap in r²SCAN is typically 20 to 30% too narrow, by our tests."], "structure": {"cell": {"a": 5.373, "c": 9.581}, "sites": [["Rb", "2d", "1/3", "2/3", 0.3516], ["Zr", "1a", 0, 0, 0], ["As", "2d", "1/3", "2/3", 0.8149], ["O", "2d", "1/3", "2/3", 0.6414], ["O", "6g", 0.0683, 0.3448, 0.8733]], "relaxed_in": "r²SCAN", "starting_structure": "a calculated one, made by putting other elements into a structure from the Materials Project or the Crystallography Open Database and relaxing it with the learned potential PET-OMat"}, "values": {"sites": {"Rb": {"Vzz_1e21_V_per_m2": -3.7, "asymmetry": 0.0, "isotope": "87Rb", "quadrupole_coupling_size_MHz": 11.9, "highest_NQR_line_MHz": 5.97}, "Zr": {"Vzz_1e21_V_per_m2": 0.34, "asymmetry": 0.0, "isotope": "91Zr", "quadrupole_coupling_size_MHz": 1.45, "highest_NQR_line_MHz": 0.436}, "As": {"Vzz_1e21_V_per_m2": -6.08, "asymmetry": 0.0, "Vzz_axis": "along c (towards a neighbouring O)", "isotope": "75As", "quadrupole_coupling_size_MHz": 45.7, "highest_NQR_line_MHz": 22.9}, "O1": {"Vzz_1e21_V_per_m2": 13.1, "asymmetry": 0.0, "isotope": "17O", "quadrupole_coupling_size_MHz": 8.14, "highest_NQR_line_MHz": 2.44}, "O2": {"Vzz_1e21_V_per_m2": 12.3, "asymmetry": 0.09, "isotope": "17O", "quadrupole_coupling_size_MHz": 7.62, "highest_NQR_line_MHz": 2.28}}}, "ground_state": {"method": "r²SCAN", "program": "dft", "energy_above_hull_meV_per_atom": 0, "magnetic_order": "none"}, "notes_on_the_results": {"notes": ["By Löwdin's projections, As's p orbital along the axis of Vzz holds 0.66 electrons, and the two across it 0.68 each on average. These counts move charge from anions to cations, so they compare only between sites with like neighbours, and to about 0.03 electron. In our tests an imbalance of under 0.2 electron followed the gradient poorly."]}, "run_times": {"this_property": ["r²SCAN single point with electric field gradients (13 atoms, 196 k-points): 23 s on 4 vCPUs (Intel Xeon).", "r²SCAN single point (13 atoms, 196 k-points): 33 s on 4 vCPUs (Intel Xeon).", "Together these used 3.7 vCPU-minutes."]}}